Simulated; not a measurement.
{"formula": "Ba2SrAs2", "space_group": "P2_1/c", "property": "dielectric response", "method": {"name": "r²SCAN perturbation theory for the field, and r²SCAN+rVV10 finite displacements for the vibrations, at 0 K", "program": "dft", "known_error": "In our tests against measurements, in r²SCAN, electronic permittivities of main-group and closed-shell compounds were typically 4% too high (65 crystals), and static ones under 20 were 4% off (85, mostly measured at room temperature)."}, "notes": ["The indices and the reflectance, at normal incidence, hold well below the gap and above the vibrations, and the polarisability is by Clausius and Mossotti's relation. A single permittivity is a mean over directions, and the single index and the reflectance follow from the mean electronic permittivity. The principal indices are listed lowest first, and the birefringence is their spread.", "Tensors have x along a and y in the plane of a and b, and a Born tensor is that of the atom at its site's listed position, with a row for each direction of the field. An element's sites are numbered in the structure's order.", "The listed frequencies are harmonic, at Γ and transverse, with each degenerate set given once. Stability away from Γ wasn't calculated.", "The remaining notes are on the crystal's structure and ground state.", "The gap in r²SCAN+rVV10 is typically 20 to 30% too narrow, by our tests."], "caution": "The crystal's structure or ground state is in some doubt; see the notes after the results.", "structure": {"cell": {"a": 10.569, "b": 8.391, "c": 8.432, "beta": 84.67}, "sites": [["Ba", "4e", 0.0725, 0.2246, 0.4692], ["Ba", "4e", 0.3047, 0.6908, 0.5372], ["Sr", "4e", 0.3799, 0.1133, 0.6658], ["As", "4e", 0.1257, 0.5596, 0.2636], ["As", "4e", 0.372, 0.0625, 0.3067]], "relaxed_in": "r²SCAN+rVV10", "starting_structure": "a calculated one from the Alexandria database"}, "values": {"static_permittivity": 17.3, "electronic_permittivity": 7.29, "ionic_permittivity": 9.99, "refractive_index": 2.7, "principal_refractive_indices": [2.666, 2.69, 2.745], "birefringence": 0.079, "reflectance_below_the_gap": 0.211, "electronic_polarisability_Å3_per_formula_unit": 30.1, "static_permittivity_tensor": [[20.7, 0, -2.8], [0, 14.9, 0], [-2.8, 0, 16.3]], "electronic_permittivity_tensor": [[7.27, 0, 0.09], [0, 7.11, 0], [0.09, 0, 7.5]], "born_charges_e": [{"site": "Ba1", "mean": 2.42, "tensor": [[2.45, -0.15, -0.02], [-0.12, 2.47, -0.14], [-0.01, -0.1, 2.33]]}, {"site": "Ba2", "mean": 2.4, "tensor": [[2.13, -0.1, 0.21], [-0.14, 2.46, -0.03], [0.13, 0.07, 2.59]]}, {"site": "Sr", "mean": 1.63, "tensor": [[1.7, 0.05, -0.11], [0, 1.46, 0.17], [0.05, 0.31, 1.71]]}, {"site": "As1", "mean": -3.31, "tensor": [[-3.29, 0.16, 0.03], [-0.05, -3.25, -0.07], [-0.05, 0.09, -3.38]]}, {"site": "As2", "mean": -3.13, "tensor": [[-3.0, 0.19, -0.11], [0.07, -3.15, 0.07], [-0.11, -0.02, -3.26]]}], "infrared_active_frequencies_cm-1": [38, 41, 42, 48, 61, 61, 65, 71, 77, 83, 85, 90, 98, 105, 109, 122, 122, 125, 127, 128, 146, 150, 151, 155, 163, 178, 184], "permittivity_that_each_adds": [0.01, 1.22, 0.2, 1.28, 0.23, 0.59, 0.01, 0.61, 0.42, 0.01, 0.34, 0.12, 0.27, 0.2, 0.85, 0.01, 1.38, 0.07, 0.49, 0.19, 0.42, 0.01, 0.46, 0.09, 0.04, 0.17, 0.32], "other_optical_frequencies_cm-1": [31, 34, 46, 49, 49, 54, 65, 71, 75, 78, 80, 80, 86, 90, 95, 98, 103, 110, 116, 119, 125, 131, 139, 140, 145, 152, 161, 164, 180, 190], "highest_polar_longitudinal_frequency_cm-1": 203}, "ground_state": {"method": "r²SCAN+rVV10", "program": "dft", "energy_above_hull_meV_per_atom": 38, "magnetic_order": "none"}, "notes_on_the_results": {"notes": ["Of the 9.99 that the ions add to the mean permittivity, 1.38 comes from the vibration at 122 cm⁻¹ (kinetic energy 71% As and 20% Ba), 1.28 from that at 48 cm⁻¹ (74% Ba and 17% As) and 1.22 from that at 41 cm⁻¹ (76% Ba and 18% As). The polar vibrations' mean frequency, weighted by what each adds and taken over inverse squares, is 68 cm⁻¹.", "The lowest optical vibration's kinetic energy is 43% As, 42% Ba and 15% Sr, and the highest one's 53% Sr and 47% As.", "The structure's symmetry forbids piezoelectricity.", "The remaining notes are on the crystal's structure and ground state.", "The crystal's relaxation moved far from the starting structure."]}, "run_times": {"this_property": ["r²SCAN+rVV10 finite-difference Γ-point phonons with their ground state (20 atoms, 24 k-points): 6.5 min on 16 vCPUs (Intel Xeon).", "r²SCAN DFPT permittivity and Born charges with their ground state (20 atoms, 24 k-points, further k-points of its own for the field's response): 2.1 min on 16 vCPUs (Intel Xeon).", "Together these used 2.3 vCPU-hours."]}}